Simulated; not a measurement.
{"formula": "MgMo4Rh5", "space_group": "P4/mmm", "property": "Bader charges", "method": {"name": "r²SCAN, with Bader's analysis of the density", "program": "our DFT code", "known_error": "In our tests on over 100 crystals, our DFT code's and VASP's mean charges of an element differed by 0.01 e in the median, and by about 0.3 e at most, in perchlorates, where our DFT code's match a calculation with all the electrons."}, "notes": ["Sites are numbered by element in the order of the structure's list, and are given only where an element's atoms differ by 0.05 e or more.", "A Bader charge is not an oxidation state: in a salt it's usually smaller, and in an alloy it also counts how the atoms share the space.", "Our own script averages the atoms' charges, and gives any maximum of the density on a bond between two like atoms of a non-metal or metalloid to those atoms.", "Electrons between the atoms, as in an electride, count as an atom's unless the density has a maximum there."], "structure": {"cell": {"a": 2.768, "c": 18.99}, "sites": [["Mg", "1a", 0, 0, 0], ["Mo", "2g", 0, 0, 0.1956], ["Mo", "2g", 0, 0, 0.3986], ["Rh", "1d", 0.5, 0.5, 0.5], ["Rh", "2h", 0.5, 0.5, 0.1008], ["Rh", "2h", 0.5, 0.5, 0.2982]], "relaxed_in": "r²SCAN", "starting_structure": "a calculated one from the Alexandria database"}, "values": {"mean_charges_e": {"Mg": 1.55, "Mo": 0.72, "Rh": -0.88}, "charges_of_unlike_sites_e": {"Rh1": -0.69, "Rh2": -1.17, "Rh3": -0.69}, "mean_basin_volumes_Å3": {"Mg": 5.3, "Mo": 13.4, "Rh": 17.3}}, "ground_state": {"method": "r²SCAN", "program": "our DFT code", "energy_above_hull_meV_per_atom": 31, "magnetic_order": "none"}, "run_times": {"this_property": ["Our DFT code, r²SCAN single point with Bader charges (10 atoms, 676 k-points): 33 s on 4 vCPUs (AMD EPYC)."]}}